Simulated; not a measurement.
{"formula": "FrBCl4", "space_group": "Pmn2_1", "property": "relaxed structure and formation energy", "method": {"name": "r²SCAN+rVV10", "program": "dft", "known_error": "On compounds with a large volume per atom in our tests, it missed measured formation enthalpies by 0.06 eV per atom and volumes by 1.7% on average."}, "notes": ["The values with spin–orbit coupling rest on a further run, with no atom moved. All the others leave it out.", "The hull is built from a list of measured and predicted phases of these elements, in the same method. Most of those were relaxed by a learned potential and then loosely by DFT, which in a few left the potential's cell as it was.", "A label such as Cl1 counts that element's sites, in the structure's order.", "Our list of phases has no other structure of this formula, so none was compared.", "Nearly all the compounds of Fr from which the hull is built are copies of like elements' compounds, so a missing competing phase is likelier than usual.", "Francium has no stable isotope, so this crystal is radioactive.", "The gap of a halide in r²SCAN+rVV10 is typically 25 to 35% too narrow, by our tests."], "values": {"formation_energy_eV_per_atom": -1.598, "energy_above_hull_meV_per_atom": 0, "band_gap_eV": 5.97, "gap_is_direct": false, "least_direct_gap_eV": 6.01, "density_g_per_cm3": 3.36, "volume_Å3_per_atom": 30.94, "magnetic_order": "none", "formation_energy_with_spin_orbit_eV_per_atom": -1.597, "band_gap_with_spin_orbit_eV": 5.95, "least_direct_gap_with_spin_orbit_eV": 6.01, "dimensions_of_bonding": 3, "is_polar": true, "nearest_neighbours_Å": {"B–Cl": 1.86, "Fr–Cl": 3.44}, "neighbours": {"Fr": "10 Cl at 3.44 to 4.08 Å [2 more Cl at 4.68 Å]", "B": "4 Cl at 1.86 Å", "Cl1": "1 B at 1.86 Å and 2 Fr at 3.44 and 3.62 Å", "Cl2": "1 B at 1.86 Å and 2 Fr at 3.56 and 3.65 Å", "Cl3": "1 B at 1.86 Å and 3 Fr (1 at 3.58, 1 at 3.82 and 1 at 4.08 Å)"}, "shortest_distances_of_other_pairs_Å": {"Fr–B": 3.87}, "lowest_mixture_of_other_formulas": [{"formula": "BCl3", "space_group": "P6_3/m", "share_of_atoms": 0.667, "formation_energy_eV_per_atom": -1.172, "structure_is_from": "the Materials Project"}, {"formula": "FrCl", "space_group": "Pm-3m", "share_of_atoms": 0.333, "formation_energy_eV_per_atom": -2.266, "structure_is_by_analogy": true}], "energy_above_that_mixture_meV_per_atom": -61}, "structure": {"cell": {"a": 9.115, "b": 5.792, "c": 7.032}, "sites": [["Fr", "2a", 0, 0.1188, 0], ["B", "2a", 0, 0.7419, 0.4541], ["Cl", "2a", 0, 0.0612, 0.4871], ["Cl", "2a", 0, 0.6101, 0.6948], ["Cl", "4b", 0.1644, 0.6502, 0.3165]], "relaxed_in": "r²SCAN+rVV10", "before_relaxation": {"source": "a guess, made by putting other elements into another crystal's structure, with its cell estimated from like compounds, by learned potentials and a fit to DFT's volumes", "space_group": "Pmn2_1", "cell": {"a": 9.566, "b": 5.986, "c": 6.897}, "sites": [["Fr", "2a", 0, 0.1826, 0], ["B", "2a", 0, 0.7954, 0.4541], ["Cl", "2a", 0, 0.1075, 0.4881], ["Cl", "2a", 0, 0.6655, 0.7018], ["Cl", "4b", 0.1585, 0.7079, 0.3111]]}}, "notes_on_the_results": {"notes": ["DFT reaches this structure both by itself and after a learned potential has taken the relaxation's first steps. No distortion of lower symmetry was looked for, except any that an order of spins or orbitals brings, so the crystal may be unstable against one.", "The formation energy is relative to bcc Fr (a calculated form, as the solid has never been made), α-rhombohedral B and Cl₂ molecules.", "No moments survive from a start with parallel spins.", "The band gap is indirect, from a point near k = (0, 0.33, 0) to Γ. The least direct gap lies at Γ. Here k is in the reciprocal axes of the conventional cell."]}, "run_times": {"relaxation_and_ground_state": ["The learned potential PET-MAD, first guess at the structure, which DFT may not use (12 atoms): 8 s on 4 vCPUs (AMD EPYC).", "r²SCAN+rVV10 single point, 4 runs (12 atoms): from 48 s (24 k-points) to 2.0 min (24 k-points, spin-polarised) on 4 vCPUs (Intel Xeon), summing to 6.4 min.", "r²SCAN+rVV10 relaxation, 2 runs (12 atoms): 4.1 min (24 k-points, 6 steps) and 5.4 min (18 k-points, 8 steps) on 4 vCPUs (Intel Xeon).", "r²SCAN+rVV10 single point with band energies (12 atoms, 24 k-points, bands at 53 k-points): 24 s on 16 vCPUs (Intel Xeon).", "r²SCAN+rVV10 single point with band energies (12 atoms, 24 k-points, bands at 12 k-points): 66 s on 4 vCPUs (Intel Xeon).", "r²SCAN+rVV10+SOC single point with band energies (12 atoms, 24 k-points, bands at 14 k-points): 1.9 min on 16 vCPUs (Intel Xeon).", "Together these used 1.8 vCPU-hours."]}}